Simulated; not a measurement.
{"series": "Knocking atoms off a rearranged form of amorphous InGaZnO₄ with OH, then modified (OH replaced by Cl: 6 in the cell, or 5.2 per nm²), along the normal", "what_changes": "the kicked atoms", "about": "These values are gathered from the members' own records, and the series may have further members that aren't given here. A pair of members is compared in the methods that have both. The methods disagree on it if two put it in opposite orders, each by more than any stated margin, and it's otherwise too close to tell if one is within that margin. Signs are counted likewise. A percentage is null where the mean size is within the margin. Agreement between methods doesn't show that they're right.", "quantities": [{"quantity": "the least kick that takes it off, in eV", "methods_and_checks": ["Molecular dynamics in r²SCAN in VASP, on few k-points, with each threshold found to within 3%. Where surfaces are compared, each has one site, chosen for its few bonds to the host, and beside a foreign atom if any is. It needn't be the easiest site. A group's atoms all get the same velocity, and the threshold for a recoil of just one of them could be quite different. A sample was searched again in other functionals. Three thresholds in r²SCAN were checked against electron-beam damage. A threshold's largest part is the energy to free an atom, which was checked by 24 elements' cohesive energies, without zero-point or spin–orbit terms. In r²SCAN those are a mean of 0.36 eV (6%) off, and the differences between elements 0.51 eV (25%), of which 94% have the right sign. The three thresholds meet the marks that were set beforehand, and those differences miss theirs, of 20%. Neither check has a surface of this sort, so it's unchecked."], "members": [{"member": "GaCl from atom 72, with 4 bonds to In and O", "note": "Its own record lists doubts.", "r²SCAN": 15.1}, {"member": "InCl from atom 70, with 5 bonds to Cl and O", "note": "InCl(OH) leaves. Its own record lists doubts.", "r²SCAN": 12.3}]}, {"quantity": "the frozen removal energy, in eV", "methods_and_checks": ["In VASP, on few k-points. The energy to take the kicked atoms far away with every atom frozen, theirs and the slab's, as single points on the r²SCAN structure. The slab and the free atoms are each neutral, and each the lowest that a few starting spins led to. The other methods start from r²SCAN's electronic states, and only rVV10 has long-range dispersion. Nothing relaxes, so it's more than a desorption energy. It can't be measured."], "members": [{"member": "GaCl from atom 72, with 4 bonds to In and O", "note": "Its own record lists doubts.", "r²SCAN": 8.63, "r²SCAN+rVV10": 9.02, "PBEsol": 8.43, "RPBE": 6.72, "HSE06": 8.62}, {"member": "InCl from atom 70, with 5 bonds to Cl and O", "note": "Its own record lists doubts.", "r²SCAN": 7.47, "r²SCAN+rVV10": 7.86, "PBEsol": 7.15, "RPBE": 5.46, "HSE06": 7.5}], "agreement": {"margin": 0.1, "all methods": {"on_each_member's_sign": {"agree": 2, "disagree": 0}, "on_each_pair's_order": {"agree": 1, "disagree": 0}}, "r²SCAN+rVV10 against r²SCAN": {"on_each_member's_sign": {"agree": 2, "disagree": 0}, "on_each_pair's_order": {"agree": 1, "disagree": 0}, "mean_difference": 0.39, "mean_absolute_difference_as_percent_of_the_mean_size": 4.8, "mean_absolute_difference_in_changes_between_members_as_percent_of_their_mean_size": 0.0}, "PBEsol against r²SCAN": {"on_each_member's_sign": {"agree": 2, "disagree": 0}, "on_each_pair's_order": {"agree": 1, "disagree": 0}, "mean_difference": -0.26, "mean_absolute_difference_as_percent_of_the_mean_size": 3.2, "mean_absolute_difference_in_changes_between_members_as_percent_of_their_mean_size": 10.3}, "RPBE against r²SCAN": {"on_each_member's_sign": {"agree": 2, "disagree": 0}, "on_each_pair's_order": {"agree": 1, "disagree": 0}, "mean_difference": -1.96, "mean_absolute_difference_as_percent_of_the_mean_size": 24.3, "mean_absolute_difference_in_changes_between_members_as_percent_of_their_mean_size": 8.6}, "HSE06 against r²SCAN": {"on_each_member's_sign": {"agree": 2, "disagree": 0}, "on_each_pair's_order": {"agree": 1, "disagree": 0}, "mean_difference": 0.01, "mean_absolute_difference_as_percent_of_the_mean_size": 0.2, "mean_absolute_difference_in_changes_between_members_as_percent_of_their_mean_size": 3.4}}}]}